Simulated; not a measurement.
{"film": "amorphous Ga–Zn oxide (Ga:Zn = 1:5)", "defect": "one added O", "series": "Added O atoms in amorphous Ga–Zn oxide (Ga:Zn = 1:5), from site to site", "method": "Plane-wave PAW DFT in our DFT code, at the one k-point (¼, ¼, ¼) and at the film's own fixed lattice. r²SCAN found the structures, with the middle of a smooth cutoff at 330 eV in the searches and then at 540 eV. HSE06, DD-PBE0 and HISS are single points at those structures, at 510 eV. DD-PBE0 has 1/ε∞ = 0.288 of exact exchange, by the film's calculated ε∞, and HISS is a double range-separated hybrid. An even number of electrons was relaxed without spin, and then tested for a lower magnetic state in r²SCAN, but in the hybrids only at a peroxide's saddles with a narrow gap. \"HSE06, relaxed\" is no single point, but has each structure converged again in HSE06. At each charge DFT relaxed starting structures about the site. Where a first round of those gave a form of the wanted sort, with an even number of electrons, a learned potential proposed more. The lowest form of that sort was taken, which needn't be the lowest in the cell. Where hops were searched, it then settled, step by step, into any lower minimum that it reaches with its charge kept, either over less than 0.2 eV or, if that minimum is no hop away, by a way no higher than its lowest hop. The film wasn't annealed about it. At −2 the added O is an oxide ion like the rest, and is taken to be the one that is left over when all O are matched to the perfect film's sites by the least movement. At 0 two O are bonded, as a peroxide. The first starts lay within about 3.5 Å of the chosen O, and were followed wherever they relaxed to. The charge −1, which has one hole within 4.2 Å of the added O, was searched from their forms. A single hole counts as trapped if two atoms have at least 0.45 of its spin in r²SCAN, by Hirshfeld's moments. r²SCAN tends to spread a hole, and to distort the film too little about it. It may find none where a hybrid would, and the hybrids' single points may bind one too weakly. That, or a missed form, would make the correlation energy U too low. So a hole was also relaxed in HSE06 directly, with the metals pushed back from one O near the defect, and the spin set there. It began from r²SCAN's lowest minimum, or from the form with no hole, and r²SCAN's starts may include its result. In \"HSE06, relaxed\", levels and comparisons between sites take the lower of the two forms, unless that hole went over 4.2 Å away. Where it's over 0.1 eV the lower, those comparisons leave out the other methods' values that involve this charge, as a film's means always do. They leave out those values in every method where HSE06's hole didn't stay at the defect, and r²SCAN's lies over 0.2 eV above one that spread or went elsewhere. A formation energy has the Fermi level at the same method's conduction edge, counts O from ½O₂ at rest, and has Kumagai and Oba's correction for a charge's images. A level (q/q′) is the Fermi level at which those charges' lowest forms tie. Unless they say otherwise, levels are counted from the same method's conduction edge in the perfect cell, with its atoms at rest, so a positive one is in the band. The valence edge is that cell's highest filled level, and a level under it means that the holes would rather be in the band. Two charges' forms may lie at different places, and what is calculated from both then includes the energy of that move. The edges are from a 2×2×2 mesh through Γ. Electrons that spread over more than a quarter of the atoms are the band's, and give no value. Atoms' charges and spins, lengths and harmonic wavenumbers are r²SCAN's, the last with all but the defect's own atoms held. A free energy adds the ideal gases, those atoms' modes and an O₂'s spin states, less the chosen O's three modes for each O of the film that those atoms include or replace, and no other change in the film's vibrations or edges. To see whether the glass itself had relaxed, each of r²SCAN's forms was undone and relaxed, which can miss a gain. A form one hop away wasn't, and may include one. It's the end of a hop that was recorded, and others may end lower. In, Ga and Zn count as bonded to O, F or N within 2.65, 2.35 and 2.5 Å, and to Cl within 0.35 more. Two anions are bonded within 2.1 Å, or 2.3 with Cl. A metal's count of O leaves out an added O₂. Its bond to O is broken or made if it passes that length by 0.15 Å on both sides. Coordinates are in Å from the middle of the defect's anions, or from the O that has most of a lone hole, as are a form's distances to the chosen site and to other forms. The film's change leaves out any atom that is added or taken out, with its bonds.", "film's_making": "The film is modelled by 7 cubic, periodic and stoichiometric cells of 150 atoms, with no surface and no hydrogen of their own. A learned potential cooled each from a melt, at 30 K/ps from 1,900 to 700 K, at no pressure. Most compositions were cooled more slowly, but those like this one then tend to crystallise. 1 more of this film's cells was dropped for beginning to crystallise. r²SCAN relaxed the cells to zero pressure, though a cube keeps a shear stress of about 1 GPa, and aged them: it put a vacancy (neutral, and +2) or a proton at each O, or a hydride beside each metal atom, relaxed, undid that and relaxed again, and kept any form that was over 0.04 eV lower with no O–O or metal–metal bond. A wider search can still find lower ones. A sputtered or ALD film isn't made so, and its structure may differ.", "known_errors": "At 30 sites of ten such defects in three compositions, r²SCAN's search was repeated with up to twice the starts and other random shakes. Of their 55 forms, 51 kept their energy within 0.05 eV. The other four differed by 0.3 to 0.5 eV (20 to 35% of r²SCAN's mean gap), two each way, so a search can miss a lower form. In cells four times as large, relaxed again in r²SCAN at the lower cutoff and with no new search, 55 formation energies moved by 0.13 eV, and 39 levels by 0.12 (root mean squares; both about 9% of that gap). Those of charged added O, of two holes and of two trapped electrons moved by up to 0.5. At the same structures, 16 r²SCAN levels differed in VASP by 0.04 eV, and 47 formation energies by 0.08 (root mean squares; 3 and 6% of that gap). From each method's conduction edge, 27 two-electron levels of added O, and of N, F or Cl in an O's place, lay on average 0.60 eV higher in r²SCAN than in the RPA with G₀W₀'s edge, and 0.42 higher in HSE06 (20 and 14% of G₀W₀'s gap). DD-PBE0's and HISS's differed from the RPA's by 2 and 4% of it (root mean squares).", "lab_check": "No energy or level of this defect in an amorphous film was compared with a measurement, so those and their trends with composition are unchecked. We found no sound measured energy of a peroxide of In, Ga or Zn. In crystals, the enthalpies of making Li₂O₂, SrO₂ and BaO₂ from their metals' oxides and O₂ were compared with measured ones, at 298 K and with r²SCAN's harmonic modes. HSE06's were too high by 0.29 eV for each added O (a root mean square; 49% of their size), which misses our bar of 0.2 eV, DD-PBE0's by 49%, HISS's by 41% and r²SCAN's by 27%. HSE06's changes between metals were off by 17% of the measured changes, within our bar of 50%. HSE06's gap of amorphous InGaZnO₄ is 21% under measured ones, and DD-PBE0's and HISS's are 8 to 9% over.", "cell": {"atoms": "Ga12 Zn60 O78", "side_Å": 12.41, "film's_density_g/cm³": 5.27}, "site": "cell 3, site 84, an O that was chosen at random, apart from its cell's others", "cell's_gap_eV": {"r²SCAN": 1.32, "HSE06": 2.51, "DD-PBE0": 3.58, "HISS": 3.39, "HSE06, relaxed": 2.53}, "calculated_static_permittivity_in_the_correction": 11.1, "charges": [{"charge": "0", "starting_structures": "45", "it_is": "a peroxide ion", "bonds": ["O–O at 1.512 Å"], "its_anions": [{"atom": "O", "its_metals_(and_how_many_O_each_has)": "Zn at 1.93 Å (4 O), Zn at 2.08 Å (4 O)", "Bader_charge_e": -0.68}, {"atom": "O", "its_metals_(and_how_many_O_each_has)": "Zn at 1.94 Å (4 O), Zn at 1.98 Å (5 O)", "Bader_charge_e": -0.73}], "from_the_chosen_site_Å": 3.16, "film's_change": {"furthest_move": "O by 0.67 Å", "move_over_0.5_Å": "1 O", "bonds_broken": "1 Zn–O"}, "atoms_within_3.5_Å_xyz": "O -0.72 0.24 -0.03; O 0.72 -0.24 0.03; Zn -0.81 -0.02 -1.94; Zn 0.29 -2.01 0.70; Zn 1.84 1.39 -0.08; Zn -0.61 1.66 1.49; O 0.54 2.88 0.48; O -1.18 -2.97 -0.15; O 0.35 0.87 3.08; O 0.45 1.03 -3.04; O -0.39 -1.88 -2.72; O -0.52 -2.11 2.55", "its_own_atoms'_wavenumbers_cm⁻¹": [836, 532, 469, 254, 212, 186], "formation_energy_eV": {"r²SCAN": 0.71, "HSE06": 0.86, "DD-PBE0": 0.83, "HISS": 0.73, "HSE06, relaxed": 0.85}, "to_add_for_a_free_energy_eV": {"against": "0.2 bar of O₂"}}, {"charge": "−1", "starting_structures": "16, of which 15 spread the hole over many atoms", "its_anions": [{"atom": "O", "its_metals_(and_how_many_O_each_has)": "Zn at 1.95 Å (4 O), Zn at 1.95 Å (5 O), Zn at 2.02 Å (4 O)", "Bader_charge_e": -0.96, "spin": 0.53}], "atoms_with_at_least_0.1_of_the_hole's_spin": [{"atom": "O", "its_metals_(and_how_many_O_each_has)": "Zn at 1.95 Å (4 O), Zn at 1.95 Å (5 O), Zn at 2.02 Å (4 O)", "Bader_charge_e": -0.96, "spin": 0.53, "is_the_defect's_own_atom": true}, {"atom": "O", "its_metals_(and_how_many_O_each_has)": "Zn at 1.94 Å (4 O), Zn at 1.98 Å (5 O), Zn at 2.03 Å (4 O), Zn at 2.33 Å (5 O)", "Bader_charge_e": -1.12, "spin": 0.3, "from_the_first_Å": 2.36, "is_the_defect's_own_atom": false}], "from_the_chosen_site_Å": 3.16, "film's_change": {"furthest_move": "O by 1.15 Å", "move_over_0.5_Å": "2 O and 2 Zn", "bonds_broken": "3 Zn–O", "bonds_made": "2 Zn–O"}, "atoms_within_3.5_Å_xyz": "O 0.00 0.00 0.00; Zn 0.80 -1.65 0.66; Zn 0.52 -0.26 -1.86; Zn 0.49 1.37 1.40; O 2.21 -0.77 -0.33; O -1.20 1.91 2.07; O 1.70 2.55 0.40; Zn 2.95 1.05 -0.16; O -0.03 -3.23 -0.10; O -2.25 -1.93 1.57; O 1.51 0.60 3.02; O -0.96 0.02 -3.29; O 0.57 -2.27 2.53", "formation_energy_eV": {"r²SCAN": 0.21, "HSE06": 0.36, "DD-PBE0": -0.1, "HISS": -0.09, "HSE06, relaxed": 0.32}, "of_which_the_images'_correction_in_r²SCAN_eV": 0.12, "the_hole_as_it_relaxed_in_HSE06_directly,_with_that_method's_lengths_and_spins": {"its_anions": [{"atom": "O", "its_metals_(and_how_many_O_each_has)": "Zn at 1.97 Å (4 O), Zn at 2.07 Å (4 O), Zn at 2.15 Å (4 O), Zn at 2.30 Å (5 O)", "spin": 0.55}], "atoms_with_at_least_0.1_of_the_hole's_spin": [{"atom": "O", "its_metals_(and_how_many_O_each_has)": "Zn at 1.97 Å (4 O), Zn at 2.07 Å (4 O), Zn at 2.15 Å (4 O), Zn at 2.30 Å (5 O)", "spin": 0.55, "is_the_defect's_own_atom": true}, {"atom": "O", "its_metals_(and_how_many_O_each_has)": "Zn at 1.92 Å (5 O), Zn at 1.94 Å (4 O), Zn at 1.95 Å (4 O)", "spin": 0.26, "from_the_first_Å": 2.49, "is_the_defect's_own_atom": false}], "from_the_chosen_site_Å": 4.32, "from_the_other_charges'_forms_Å": {"0": 3.1, "−2": 0.2}, "film's_change": {"furthest_move": "O by 1.32 Å", "move_over_0.5_Å": "7 O and 3 Zn", "bonds_broken": "1 Ga–O and 6 Zn–O", "bonds_made": "6 Zn–O"}, "formation_energy_eV": {"HSE06, relaxed": 0.34}, "notes": ["This is from a second start. From the first, which isn't counted, the hole went to an O 7.2 Å away, where it lies 0.27 eV lower."]}}, {"charge": "−2", "starting_structures": "39", "it_is": "an oxide ion", "its_anions": [{"atom": "O", "its_metals_(and_how_many_O_each_has)": "Zn at 1.94 Å (4 O), Zn at 1.94 Å (4 O), Zn at 2.01 Å (4 O), Zn at 2.02 Å (4 O)", "Bader_charge_e": -1.27}], "from_the_chosen_site_Å": 4.25, "film's_change": {"furthest_move": "O by 1.40 Å", "move_over_0.5_Å": "7 O and 4 Zn", "bonds_broken": "1 Ga–O and 6 Zn–O", "bonds_made": "6 Zn–O"}, "atoms_within_3.5_Å_xyz": "O 0.00 0.00 0.00; Zn -0.66 -1.15 -1.41; Zn 0.42 1.71 -0.81; Zn -1.79 0.65 0.65; Zn 1.13 -0.92 1.40; O -2.50 -0.89 -0.47; O 1.84 -2.03 -0.14; O -1.66 2.11 -0.62; O 0.80 -0.44 -2.65; O 1.80 0.79 2.01; Zn 2.34 -0.79 -1.57; O -1.56 1.04 2.53; O 0.47 3.15 0.67; O 0.08 -2.02 2.65; Zn -0.09 2.37 2.38", "its_own_atoms'_wavenumbers_cm⁻¹": [507, 492, 417], "formation_energy_eV": {"r²SCAN": -1.39, "HSE06": -1.64, "DD-PBE0": -2.61, "HISS": -2.67, "HSE06, relaxed": -1.67}, "of_which_the_images'_correction_in_r²SCAN_eV": 0.46, "to_add_for_a_free_energy_eV": {"against": "0.2 bar of O₂"}}], "between_the_charges'_forms_in_r²SCAN_Å": {"0 and −1": 1.2, "0 and −2": 3.1, "−1 and −2": 4.0}, "levels_from_the_conduction_edge_eV": {"(0/−2)": {"r²SCAN": -1.05, "HSE06": -1.25, "DD-PBE0": -1.72, "HISS": -1.7, "HSE06, relaxed": -1.26}, "(0/−1)": {"r²SCAN": -0.5, "HSE06": -0.5, "DD-PBE0": -0.93, "HISS": -0.82, "HSE06, relaxed": -0.52}, "(−1/−2)": {"r²SCAN": -1.6, "HSE06": -2.0, "DD-PBE0": -2.51, "HISS": -2.58, "HSE06, relaxed": -2.0}}, "those_levels_over_the_valence_edge_eV": {"(0/−2)": {"r²SCAN": 0.28, "HSE06": 1.26, "DD-PBE0": 1.86, "HISS": 1.69, "HSE06, relaxed": 1.27}, "(0/−1)": {"r²SCAN": 0.82, "HSE06": 2.02, "DD-PBE0": 2.65, "HISS": 2.57, "HSE06, relaxed": 2.0}, "(−1/−2)": {"r²SCAN": -0.27, "HSE06": 0.51, "DD-PBE0": 1.07, "HISS": 0.81, "HSE06, relaxed": 0.53}}, "correlation_energy_U,_the_second_electron's_level_less_the_first's_eV": {"r²SCAN": -1.1, "HSE06": -1.51, "DD-PBE0": -1.58, "HISS": -1.75, "HSE06, relaxed": -1.47}, "stablest_of_these_charges_at_the_conduction_edge,_before_any_hop": {"r²SCAN": "−2", "HSE06": "−2", "DD-PBE0": "−2", "HISS": "−2", "HSE06, relaxed": "−2"}, "those_methods_agree_on_it": true, "repeats": [{"method": "Exact exchange with RPA correlation in our DFT code, on r²SCAN's orbitals, with a screening cutoff of 200 eV and at the same k-point and structures. The program warns of so coarse a mesh, but in one InGaZnO₄ cell a 2×2×2 one moved a level and two barriers of vacancies or H by under 0.01 eV (about 1% of a barrier). The gap and the edge are G₀W₀'s, on r²SCAN, with a 2×2×2 mesh and a screening cutoff of 100 eV, and the images' correction is r²SCAN's.", "cell's_gap_eV": 3.03, "level_(0/−2)_from_the_conduction_edge_eV": -1.68}], "notes": ["At charge −2, this is the form into which it settled while its hops were searched, 0.10 eV under the first search's lowest in r²SCAN.", "At charge −2, the film doesn't go back once the defect is undone, but in r²SCAN stays 0.59 eV over where it began.", "At charge −1, r²SCAN's search also reached a form that is 0.58 eV lower, but isn't counted, as it spreads its hole over many atoms.", "In r²SCAN the level (−1/−2) is under the valence edge, so that charge's holes would rather be in the band."], "note_on_the_runs": "A run of rough relaxations has up to four, with the time of all and the steps of the longest.", "run_times": ["rough r²SCAN relaxations of a search, in our DFT code, 45 runs (150 to 151 atoms): 62 to 975 s each on 4 vCPUs (AMD EPYC, Intel Xeon).", "relaxations with a learned potential, and not DFT, 2 runs (151 atoms): 5 to 6 s each on one shared H100.", "r²SCAN relaxation and single point, in our DFT code, 7 runs (150 to 151 atoms): 180 to 509 s each on 8 vCPUs (AMD EPYC, Intel Xeon).", "single points in HSE06, DD-PBE0, HISS, with the search for lower states, in our DFT code, 5 runs (150 to 151 atoms): 46 to 121 s each on one H100.", "HSE06 relaxation and single point, in our DFT code, 8 runs (150 to 151 atoms): 17 to 78 s each on one H100.", "r²SCAN force constants by finite differences, in our DFT code, 4 runs (150 to 151 atoms): 187 to 569 s each on 8 vCPUs (AMD EPYC, Intel Xeon).", "the molecule O₂ in each method, in our DFT code (2 atoms): 270 s on 8 vCPUs (AMD EPYC).", "single point with r²SCAN, then GW, in our DFT code (150 atoms): 38 s on one H100.", "single point with r²SCAN, then the RPA, in our DFT code, 3 runs (151 atoms): 70 to 82 s each on one H100.", "single points in r²SCAN, HSE06, DD-PBE0, HISS, with the search for lower states, in our DFT code (150 atoms): 154 s on one H100.", "single points in HSE06, with the search for lower states, in our DFT code (150 atoms): 33 s on one H100."]}